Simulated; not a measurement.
{"formula": "NiPd4Au2", "space_group": "Cmmm", "property": "altermagnetism and spin splitting", "method": {"name": "r²SCAN", "program": "dft", "known_error": "Its classing of a given order agreed with a second analysis for all 137 antiferromagnets in our tests, so it is as sure as the calculated order and structure."}, "notes": ["These values belong to the calculated collinear order, which may well not be the real one, and another order would have others.", "The values leave out spin–orbit coupling.", "The remaining notes are on the crystal's structure and ground state.", "r²SCAN can give a metal moments that are too large, or that the real one lacks, and can choose the wrong order."], "caution": "The crystal's structure or ground state is in some doubt; see the notes after the results.", "values": {"is_altermagnet": false, "largest_spin_moment_within_a_sphere_μB": 1.12}, "structure": {"cell": {"a": 2.79, "b": 27.7, "c": 2.772}, "sites": [["Ni", "2a", 0, 0, 0], ["Pd", "4i", 0, 0.131, 0], ["Pd", "4j", 0, 0.4404, 0.5], ["Au", "4j", 0, 0.2944, 0.5]], "relaxed_in": "r²SCAN", "starting_structure": "a calculated one from the Alexandria database"}, "ground_state": {"method": "r²SCAN", "program": "dft", "energy_above_hull_meV_per_atom": 45, "magnetic_order": "antiferromagnetic", "kind_of_order_is_decided_in_this_method": false}, "notes_on_the_results": {"notes": ["In the calculated order, spins are parallel out to 13.89 Å, and opposed in half of the Ni–Ni pairs at 13.92 Å and in none at 13.95 Å. The real crystal's pattern can be another.", "It isn't an altermagnet, since a translation takes one spin's atoms to the other's, which makes the two spins' bands the same at every k-point. None of the orders that were searched is one.", "The remaining notes are on the crystal's structure and ground state.", "The magnetic order is undecided, since the lowest states are too close to rank with confidence."]}}